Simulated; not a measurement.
{"material": "A free film of polar orthorhombic (Pca2₁) Hf0.5Zr0.5O2 with (001) faces, 3 layers of cations thick, at its crystal's own lattice, bare", "series": ["A free film of polar orthorhombic (Pca2₁) Hf0.5Zr0.5O2 with (001) faces, at its crystal's own lattice, bare. What changes is the thickness.", "A free film of a compound in the phase polar orthorhombic (Pca2₁) with (001) faces, 3 layers of cations thick, at its crystal's own lattice, bare. What changes is the compound.", "A free film of Hf0.5Zr0.5O2 with faces that come from the fluorite cube's {100}, 3 layers of cations thick, at its crystal's own lattice, bare. What changes is the phase and its face.", "A free film of polar orthorhombic (Pca2₁) Hf0.5Zr0.5O2 with (001) faces, 3 layers of cations thick, at its crystal's own lattice. What changes is what cancels the polarisation's bound charge."], "method": "Plane-wave PAW DFT in VASP 6.6.1, with static nuclei and a 600 eV cutoff, on a neutral periodic film of Zr3Hf3O12 with 14 Å of vacuum and a dipole correction. It was cut from the crystal's r²SCAN+rVV10 structure (indexed on a cell of 5.249, 5.038 and 5.061 Å at 90.0°, 90.0° and 90.0°), with a face of 5.038 × 5.249 Å at 90.0°. Hf and Zr fill alternate planes, which cross the film. Energies are on a 2×2 k-mesh that is shifted off Γ. Levels are on a 2×2 one with Γ, which can miss a band's edge, and so are HSE06's energies, as differences from r²SCAN+rVV10's. One-shot HSE06 is HSE06's energy and levels on r²SCAN+rVV10's orbitals, without self-consistency. There is no vibrational energy, substrate or electrode. The learned potential PET-MAD, with an electrostatic term of ours, relaxed 324 arrangements of a face on 1 cut between the layers of cations, with the inside held, and then 42 whole films. It also relaxed 2 starts made from the forms that like films take at another thickness or strain, in a smaller cell or in a like compound, or from its own with Hf and Zr exchanged. With steps from PET-MAD, r²SCAN+rVV10 relaxed 2 structures, and this is the lowest that keeps the phase. The others ended -2.59 eV from it. No larger cell was searched, and no other phase unless this film or a like one fell into it. Every atom was free, with no symmetry. The other functionals' values are single points on that structure and on its crystal's. By our own marks, a film keeps its phase if at most a twentieth of its middle layers' bonds break, as few are new, and as vectors they lie within 0.35 Å of the crystal's on average. A bond that moves by over 1.2 Å counts as broken.", "known_errors": ["r²SCAN+rVV10's bare surface energies, as means over Wulff shapes, against 17 measured on oxides, nearly all by calorimetry on powders: 28% off on average (our mark is 25%), and 7 are too large in size; the changes between them are 79% off (mark 50%), and 37 of 49 go the right way. This missed our marks. The measurements disagree too: monoclinic ZrO2 has 3.45 J/m² by its heat of solution (Radha et al., 2009), and 1.93 by that of adsorbing water (Drazin and Castro, 2015).", "r²SCAN+rVV10's shifts of the outer atoms, against 18 from diffraction on TiO2, Al2O3, MgO and ZnO: 64% off on average (our mark is 40%), and 12 are too large in size; 16 of 18 have the right sign. This missed our marks.", "The crystals' ionisation energies in HSE06, one-shot or self-consistent, against 9 from photoemission on oxides and GaN: 7% off on average (our mark is 10%), and 3 are too large in size; the changes between them are 71% off (mark 50%), and 24 of 27 go the right way. This missed our marks.", "A search with twice the effort, from another seed, found a lower form, by over 0.02 J/m², in 0 of 40 bare films that keep their phase. The largest gain was 0.00 J/m², or 0% of their mean surface energy.", "The records give the forms so found, but a film with no such start may have missed as much.", "In PBEsol, Quantum ESPRESSO's energies for each area differ from VASP's by 1.1% on average, in 82 of our bare films.", "On average over the 306 of our bare Hf0.5Zr0.5O2 films that had both, one-shot HSE06 differs from self-consistent HSE06 by 0.2% in the energy for each area, +0.05 eV (+0.6%) in the ionisation energy and +0.13 eV (+2.4%) in the gap."], "doubts": ["Some of these results are doubtful; see the notes after them."], "thickness_at_the_crystal's_density_nm": 0.76, "r²SCAN+rVV10_phase": "Of the 28 bonds that its middle has as cut, it has broken 0, and it has made 0 new. As vectors they lie 0.25 Å from the crystal's. The coordination there is 6.2. So it keeps its phase. It is only metastable, as another film that was found lies 2.59 eV a cell (432 meV per cation) lower in r²SCAN+rVV10, at the same lattice. Of the 28 bonds that that one's middle has as cut, it has broken 11, and it has made 3 new. As vectors they lie 0.88 Å from the crystal's. The coordination there is 5.6. So it has left its phase, as it was cut. Of the compound's crystals that we calculated, each turned and strained to fit, the nearest to its middle is tetragonal (P4₂/nmc), with the atoms a root-mean-square 0.27 Å off, and the next is non-polar orthorhombic (Pbcn), at 0.44 Å. That is no close fit.", "energies": {"about": "The film's energy over that of its crystal, for the area of its two faces, so it's their mean.", "excess_energy_J_per_m2": {"r²SCAN+rVV10": 2.545, "r²SCAN": 2.299, "PBEsol": 2.178, "LDA": 2.424, "one-shot HSE06": 2.159, "HSE06": 2.155, "spread_as_percent_of_the_main_value": 15}, "the_compound's_usual_phase": "monoclinic (P2₁/c)", "the_film's_energy_over_that_phase's_crystal_meV_per_cation": {"r²SCAN+rVV10": 1439.6, "r²SCAN": 1320.4, "PBEsol": 1253.9, "LDA": 1377.7, "one-shot HSE06": 1254.4, "HSE06": 1252.9}, "its_own_crystal's_part_of_that_meV_per_cation": {"r²SCAN+rVV10": 39.3, "r²SCAN": 55.3, "PBEsol": 55.8, "LDA": 43.9, "one-shot HSE06": 66.7, "HSE06": 67.1}}, "r²SCAN+rVV10_stress": {"about": "The film's stress beyond its crystal's, as the mean of its two faces. It's positive where a face would shrink, and x is along the cell's first axis.", "excess_stress_N_per_m": {"xx": 0.73, "yy": -3.03, "xy": 0.07}}, "r²SCAN+rVV10_polarisation": {"the_crystal's_bound_charge_by_formal_charges": "0.91 e on each face of the cell (55 μC/cm²), positive on the bottom", "cations'_mean_shift_against_the_anions_along_x_y_and_the_normal_A": {"in_the_crystal": [0.0, 0.0, -0.289], "in_the_film's_middle": [-0.012, 0.023, -0.129]}, "about_that_shift": "The film's is the crystal's, plus the mean change in each middle cation's offset from the centre of the 8 anions that are its nearest in the unstrained crystal. ", "that_shift_in_the_middle_along_the_crystal's_as_percent_of_it": 45}, "levels_eV": {"the_top's_vacuum_over_the_bottom's": {"r²SCAN+rVV10": 2.39, "r²SCAN": 2.4, "PBEsol": 2.17, "LDA": 2.17, "HSE06": 2.58}, "about_the_edges": "Against the vacuum beside each face. The film's own edges are its last filled and first empty levels, wherever in the film they lie. The crystal's edges are those of the bulk, placed by the mean potential at the middle layers' cations, so they leave out surface states and confinement.", "the_film's_own_edges": {"r²SCAN+rVV10": {"top": {"ionisation_energy": 7.25, "electron_affinity": 4.72}, "bottom": {"ionisation_energy": 4.86, "electron_affinity": 2.34}, "gap": 2.52}, "one-shot HSE06": {"top": {"ionisation_energy": 7.99, "electron_affinity": 4.43}, "bottom": {"ionisation_energy": 5.61, "electron_affinity": 2.05}, "gap": 3.56}, "HSE06": {"top": {"ionisation_energy": 7.98, "electron_affinity": 4.64}, "bottom": {"ionisation_energy": 5.4, "electron_affinity": 2.07}, "gap": 3.34}}, "the_crystal's_edges": {"r²SCAN+rVV10": {"top": {"ionisation_energy": 8.7, "electron_affinity": 4.12}, "bottom": {"ionisation_energy": 6.32, "electron_affinity": 1.73}, "gap": 4.58}, "one-shot HSE06": {"top": {"ionisation_energy": 9.45, "electron_affinity": 3.62}, "bottom": {"ionisation_energy": 7.07, "electron_affinity": 1.24}, "gap": 5.83}, "HSE06": {"top": {"ionisation_energy": 9.55, "electron_affinity": 3.82}, "bottom": {"ionisation_energy": 6.97, "electron_affinity": 1.24}, "gap": 5.73}}}, "r²SCAN+rVV10_structure": {"about": "Coordinations are Hoppe's effective ones, with their weighted bond lengths. An anion's charge is Bader's, with its hydrogens'. A face's anions are those down to 1.2 Å under its outer layer of cations.", "space_group_within_0.05_A": "P1", "its_cut_leaves_two_like_faces": false, "the_crystal": {"coordination": 6.8, "bond_A": 2.139, "bader_charge_e": 2.67, "anions": ["4 O on 3 cations at 2.11 Å, -1.33 e", "4 O on 4 cations at 2.18 Å, -1.34 e"]}, "layers_of_cations_from_the_top": {"coordination": [5.0, 6.2, 4.7], "bond_A": [2.072, 2.106, 2.027], "bader_charge_e": [2.6, 2.66, 2.58]}, "spacings_between_them_A": [2.517, 2.45], "their_changes_from_the_crystal's_percent": [-0.5, -3.2], "each_face's_anions_and_any_foreign_ones_inside": {"top": ["2 O on 2 cations at 1.96 Å, -1.19 e", "2 O on 3 cations at 2.19 Å, -1.33 e"], "bottom": ["2 O on 2 cations at 2.00 Å, -1.29 e", "2 O on 4 cations at 2.26 Å, -1.39 e"]}, "cell_A": [[5.038, 0.0, 0.0], [-0.002, 5.249, 0.0], [0.0, 0.0, 20.8]], "fractional_positions": {"O": "0.5093 0.7200 0.6644; 0.4767 0.2168 0.6643; 0.0730 0.6163 0.5774; 0.9361 0.1135 0.5751; 0.4611 0.2545 0.5432; 0.5407 0.7606 0.5425; 0.0644 0.8677 0.4570; 0.9286 0.3687 0.4569; 0.4565 0.2550 0.4173; 0.5446 0.7602 0.4168; 0.9034 0.1454 0.3364; 0.1071 0.6459 0.3356", "Zr": "0.6897 0.4642 0.6159; 0.2648 0.5336 0.4933; 0.7870 0.4782 0.3729", "Hf": "0.3015 0.9644 0.6102; 0.7292 0.0384 0.4908; 0.2190 0.9747 0.3756"}}, "notes_on_the_results": {"doubts": ["By formal charges, the crystal's polarisation and any moved ions leave over 11 μC/cm² on each face. So its energy and stress include those of the field and the changed polarisation throughout it, and aren't its faces' own.", "Any faces with which it leaves its phase are passed over, so its faces needn't be those that it has at other thicknesses.", "No barrier towards the lower film was calculated, so this one may only rest on a shoulder on the way there."]}, "run_times": ["a crystal's r²SCAN+rVV10 relaxation in VASP, with steps from PET-MAD, 6 runs (12 to 24 atoms): 219 to 776 s each on 16 vCPUs (AMD EPYC, Intel Xeon).", "a search of the faces with the learned potential PET-MAD, 2 runs (18 atoms): 143 to 371 s each on 16 vCPUs (AMD EPYC, Intel Xeon).", "a film's r²SCAN+rVV10 relaxation in VASP, with steps from PET-MAD, 2 runs (18 atoms): 250 to 322 s each on 8 vCPUs (AMD EPYC, Intel Xeon).", "relaxations with the learned potential PET-MAD (18 atoms): 29 s on 8 vCPUs (AMD EPYC).", "a film's single points in VASP, in r²SCAN+rVV10, r²SCAN, PBEsol and the LDA, with Bader's charges by critic2 (18 atoms): 301 s on 8 vCPUs (Intel Xeon).", "a film's one-shot HSE06 single point in VASP, after one in r²SCAN+rVV10 (18 atoms): 154 s on 16 vCPUs (AMD EPYC).", "a film's HSE06 single point in VASP, after one in r²SCAN+rVV10 (18 atoms): 896 s on 16 vCPUs (AMD EPYC).", "a crystal's single points in VASP, in r²SCAN+rVV10, r²SCAN, PBEsol and the LDA, with Bader's charges by critic2 (12 atoms): 192 s on 8 vCPUs (AMD EPYC).", "a crystal's one-shot HSE06 single point in VASP, after one in r²SCAN+rVV10, 3 runs (12 atoms): 125 to 210 s each on 8 vCPUs (AMD EPYC).", "a crystal's HSE06 single point in VASP, after one in r²SCAN+rVV10 (12 atoms): 576 s on 16 vCPUs (Intel Xeon).", "a crystal's single points in VASP, in r²SCAN+rVV10, r²SCAN, PBEsol and the LDA, with Bader's charges by critic2, 2 runs (12 atoms): 215 to 322 s each on 16 vCPUs (AMD EPYC).", "a crystal's HSE06 single point in VASP, after one in r²SCAN+rVV10, 2 runs (12 atoms): 929 to 1,308 s each on 32 vCPUs (AMD EPYC)."]}